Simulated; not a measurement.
{"formula": "AgTcO4", "space_group": "I4_1/a", "property": "surface energy and band edges", "of": {"face": "(2 1 3)", "termination": "O, with O at 0.51 Å, AgO2 at 0.71 Å and Tc at 1.22 Å beneath it as cut"}, "method": {"name": "r²SCAN on a slab, with HSE06 for the band edges that are marked so", "program": "dft", "known_error": "In our tests on ten faces, ionisation energies were on average 0.4 eV off in HSE06 and 0.8 in r²SCAN, and up to 1.1 and 1.7 too low (MgO), and seven faces' affinities 0.3 and 0.4 eV off on average, and up to 0.9 and 1.2; the surface energy is untested."}, "notes": ["The band edges are the crystal's own, and leave out the face's states in the gap.", "The cut isn't flat, but goes round some atoms.", "The cut breaks 17.4 Ag–O (2.50 to 2.58 Å) bonds per nm², for the two new faces together.", "The slab is bare and stoichiometric. A learned potential (PET-OMat) chose its cut and starting positions, from which r²SCAN relaxed it, with its middle held. A reconstruction may have been missed.", "The remaining notes are on the crystal's structure and ground state.", "r²SCAN puts Cu's and Ag's filled d levels too high, so such a compound's gap is typically 0.8 to 1.5 eV too narrow, and can close."], "caution": "Some of these results are doubtful; see the notes after them.", "values": {"surface_energy_J_per_m2": 0.27, "ionisation_energy_eV": 7.3, "electron_affinity_eV": 5.57, "ionisation_energy_hse06_eV": 8.12, "electron_affinity_hse06_eV": 5.37, "gap_at_face_eV": 1.5, "filled_surface_states_above_valence_top_eV": 0.23, "tensile_surface_stress_averaged_over_directions_N_per_m": -0.3, "outer_atoms_move_out_from_slab_middle_A": {"O": 0.22}}, "structure": {"origin_choice": 2, "cell": {"a": 5.292, "c": 11.596}, "sites": [["Ag", "4a", 0, 0.25, 0.125], ["Tc", "4b", 0, 0.25, 0.625], ["O", "16f", 0.1358, 0.0168, 0.7085]], "relaxed_in": "r²SCAN", "starting_structure": "a measured one from the Crystallography Open Database", "slab": {"atoms": 108, "thickness_A": 18.2, "surface_cell": {"a": 6.9, "b": 11.83, "gamma": 80.1}}}, "ground_state": {"method": "r²SCAN", "program": "dft", "energy_above_hull_meV_per_atom": 0, "magnetic_order": "none"}, "notes_on_the_results": {"notes": ["Relaxing moves O atoms by up to 2.5 Å, so the values are of a face that has rearranged, and may no longer end as it was cut."]}, "run_times": {"this_property": ["The learned potential PET-OMat, first guess at the structure, which DFT may not use (12 atoms): 10 s on 4 vCPUs (AMD EPYC).", "The learned potential PET-OMat, screening and relaxations of candidate slabs, 3 runs (at most 128 atoms): from 2.8 min (1 face) to 13 min (13 faces) on 16 vCPUs (AMD EPYC), summing to 19 min.", "r²SCAN relaxation in a fixed cell, 6 runs (cell with vacuum): from 24 s (36 atoms, 12 k-points, 5 steps) to 85 s (108 atoms, 6 k-points, 6 steps) on 16 vCPUs, summing to 5.4 min.", "r²SCAN single point, 6 runs (cell with vacuum): from 14 s (48 atoms, 4 k-points) to 47 s (108 atoms, 6 k-points) on 16 vCPUs (AMD EPYC), summing to 2.8 min.", "r²SCAN single point, 6 runs: from 6 s (12 atoms, 60 k-points) to 25 s (36 atoms, 6 k-points, cell with vacuum) on 4 vCPUs, summing to 96 s.", "r²SCAN single point with band energies, 3 runs (cell with vacuum): from 51 s (72 atoms, 9 k-points, bands at 20 k-points) to 1.8 min (108 atoms, 6 k-points, bands at 17 k-points) on 16 vCPUs (AMD EPYC), summing to 3.5 min.", "r²SCAN single point with band energies, 2 runs (12 atoms, bands at 1 k-point): 6 s (75 k-points) and 6 s (4×4×4 k-mesh) on 4 vCPUs (AMD EPYC).", "HSE06 single point with band energies (12 atoms, 75 k-points, bands at 2 k-points): 25 s on 16 vCPUs (Intel Xeon).", "HSE06 single point, 3 runs (cell with vacuum): from 48 s (36 atoms, 6 k-points) to 2.6 min (72 atoms, 4 k-points) on 16 vCPUs (AMD EPYC), summing to 4.3 min.", "Together these used 9.6 vCPU-hours.", "These runs were for 3 cuts of its faces together."]}}